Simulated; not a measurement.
{"formula": "Tb", "space_group": "R-3m", "property": "optical response and colour of a metal", "method": {"name": "r²SCAN", "program": "our DFT code", "known_error": "In our tests on 21 metals, its reflectance near 633 nm missed the measured one by 4 percentage points in the median, but by 19 to 28 in copper, TiN and AuAl₂, and in an earlier test by 38 in VN."}, "notes": ["The spectrum is that of independent particles, without local fields or spin–orbit coupling. The free electrons' damping isn't calculated, but taken as 0.1 eV. The transitions between bands are smeared by 0.1 eV, and their lifetimes, which would smooth peaks and dips, are left out.", "The 4f electrons of Tb are held in the core, so every transition from or to them is missing.", "The remaining notes are on the crystal's structure and ground state.", "Tb is calculated as trivalent, with its 4f electrons held in the core, so their moment and levels are left out. Its PAW file is pslibrary's, regenerated with an added f projector that was set by agreement with VASP.", "r²SCAN can give a metal moments that are too large, or that the real one lacks, and can choose the wrong order."], "caution": "Some of these results are doubtful; see the notes after them.", "values": {"unscreened_plasma_energy_of_free_electrons_eV": null, "reflectance_percent": null, "colour_CIELAB": null}, "structure": {"cell": {"a": 3.61, "c": 25.948}, "sites": [["Tb", "3a", 0, 0, 0], ["Tb", "6c", 0, 0, 0.2224]], "relaxed_in": "r²SCAN", "starting_structure": "a calculated one from the Materials Project"}, "ground_state": {"method": "r²SCAN", "program": "our DFT code", "energy_above_hull_meV_per_atom": 0, "magnetic_order_without_4f_moments": "antiferromagnetic"}, "notes_on_the_results": {"notes": ["Our DFT code's run for the spectrum lost most of the crystal's weak moments, so these figures aren't those of its magnetic state. They aren't given as values.", "The free electrons' plasma energy is 3.56 eV (3.5 across c and 3.6 along c). With the transitions between bands, the lowest plasmon lies at 7.71 eV, where the mean ε₁ rises through zero and ε₂, with the free electrons' part, is 2.1. With such a loss a zero counts only if its width is under a fifth of its energy, and this one's width is 1.32 eV. By axis, the lowest plasmons are: none under 8 eV (a zero at 0.70 eV is too damped) across c and 7.58 eV along c.", "The transitions between bands give a mean ε₂ of 50 at 0.5 eV, 30 at 1 eV, 19 at 2 eV, 11 at 3 eV and 3.0 at 5 eV. It is already over 1 at 0.3 eV, the lowest energy that is looked at, so no onset is given. A clear window, in which it stays under 1 just above the plasmon, is looked for only where the plasmon lies under 5 eV.", "At 633 nm (1.96 eV) the mean ε is −4.1 + 20i, so that −ε₁/ε₂ is 0.21, and a flat surface reflects 58%, as a mean over polarisations.", "It reflects 59% at 450 nm, 57% at 550 nm and 58% at 650 nm, with a dip to 56% at 577 nm. In daylight that is a lightness L* of 80, with a* = −1 (red is positive and green negative) and b* = −1 (yellow is positive and blue negative), for a chroma of 2.", "An opaque piece absorbs 40% of sunlight (AM1.5G), and a free film 10 nm thick, with its ε averaged over directions, would pass 23% of daylight.", "A sphere of it in water, far smaller than the wavelength, has a cross-section for absorption, in μm² for each μm³, of 17 from 400 to 700 nm and 5.5 from 700 to 1350 nm, as means over photon energy. It has no strong, clear peak between 0.5 and 5 eV, but rises to 164 by 5 eV. The sphere's plasmon needs ε₁ near −3.5 and a small ε₂.", "From 800 to 2500 nm the transitions between bands give a mean ε₂ of 33. Within that range their ε₂ is 50 at 0.5 eV, 37 at 0.75 eV, 30 at 1 eV, 29 at 1.25 eV and 24 at 1.5 eV.", "From 0.71 eV to 1.19 eV, ε₁ is negative for one polarisation and positive for another, and that is the widest of several such stretches. But to count as hyperbolic it has to be larger in size than ε₂ in both, and no such range is 0.05 eV wide. Within that stretch it comes nearest at 0.80 eV, where ε is 3.6 + 38i across c and −27 + 41i along c."]}, "run_times": {"this_property": ["Our DFT code, r²SCAN single point with independent-particle optics (3 atoms, 2,700 k-points, 42 empty bands, spin-polarised): 26 min on 4 vCPUs (AMD EPYC)."]}}